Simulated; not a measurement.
{"formula": "Sc3CuAg2", "space_group": "P4/mmm", "property": "orbital make-up of the electronic states", "method": {"name": "r²SCAN, with Löwdin's projections of the states", "program": "our DFT code", "known_error": "In our tests on 61 crystals, our DFT code and VASP agreed within 0.05 eV on a centre and 1 point on a share nine times in ten, but another choice of orbitals often changes a share by 10 to 60% of itself, and typically moves a centre by 0.1 eV, or by 0.3 for an early metal's d and 0.7 for a metal's p."}, "notes": ["Our DFT code projects the states on free atoms' orbitals, made orthogonal by Löwdin's method, and our own script averages over energy, so counts and shares are approximate.", "A shell's centre is the mean energy of the middle 80% of its filled states, over all its element's atoms, and its marks are the means around their 10% and 90% points. Its count includes its share of the bonds, so a formally empty shell has one too.", "Energies are from the Fermi level, and states are counted down to −12 eV, or −17 for Sc 3d. A shell may have gaps between its marks, so its centre is a mean and needn't be a level. Weight in a distant band can pull a mark far out, and the centre too.", "Densities of states are of both spins, and are converged to about 5%, except beside narrow peaks and in dips. Those at the Fermi level are averaged over about 0.1 eV, so beside a steep edge they take in its tail.", "The rest of the states lies in shells that aren't named, such as most elements' outer s, or in no orbital, as between the atoms. Most metals' empty p shells aren't projected on, so their neighbours' counts and shares take in part of that weight.", "The d shell of Sc is wide enough to take in part of the neighbours' states, so its weight in the filled states and at the Fermi level can be too high."], "structure": {"cell": {"a": 3.328, "c": 10.247}, "sites": [["Sc", "1a", 0, 0, 0], ["Sc", "2g", 0, 0, 0.3471], ["Cu", "1d", 0.5, 0.5, 0.5], ["Ag", "2h", 0.5, 0.5, 0.1729]], "relaxed_in": "r²SCAN", "starting_structure": "a calculated one from the Alexandria database"}, "values": {"filled_shells": {"Sc 3d": {"electrons_per_atom": 1.9, "centre_eV": -1.77, "lower_mark_eV": -5.0, "upper_mark_eV": -0.2}, "Cu 3d": {"electrons_per_atom": 9.7, "centre_eV": -3.32, "lower_mark_eV": -3.7, "upper_mark_eV": -2.8}, "Ag 4d": {"electrons_per_atom": 9.7, "centre_eV": -5.39, "lower_mark_eV": -5.8, "upper_mark_eV": -4.7}}, "states_at_the_fermi_level_per_eV_per_atom": 0.67, "mean_states_per_eV_per_atom_in_ranges_from_the_fermi_level": {"−1.5 to 0 eV": 0.59, "−0.3 to 0 eV": 0.68, "0 to 0.3 eV": 0.73, "0 to 1.5 eV": 1.06}, "shares_at_the_fermi_level_percent": {"Sc 3d": 64, "Ag 4d": 3, "Cu 3d": 3, "the rest": 30}, "states_at_the_fermi_level_per_eV_per_atom_of_its_element": {"Sc 3d": 0.86, "Cu 3d": 0.11, "Ag 4d": 0.06}}, "ground_state": {"method": "r²SCAN", "program": "our DFT code", "energy_above_hull_meV_per_atom": 4, "magnetic_order": "none"}, "notes_on_the_results": {"notes": ["Within 1.5 eV of the Fermi level the density of states, per eV and atom and averaged over about 0.1 eV, is highest (1.95) at +0.60 eV. It stays above half of that from +0.33 to +0.78 eV. Within 1.5 eV of the Fermi level it is lowest (0.27) at the lower end of that range."]}, "run_times": {"this_property": ["Our DFT code, r²SCAN single point with density of states (6 atoms, 484 k-points, 2,800-point k-mesh for the density of states): 32 s on 4 vCPUs (AMD EPYC)."]}}